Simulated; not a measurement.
{"formula": "MgPdGa3", "space_group": "P2_1/c", "property": "Bader charges", "method": {"name": "r²SCAN, with Bader's analysis of the density", "program": "our DFT code", "known_error": "In our tests on over 100 crystals, our DFT code's and VASP's mean charges of an element differed by 0.01 e in the median, and by about 0.3 e at most, in perchlorates, where our DFT code's match a calculation with all the electrons."}, "notes": ["Sites are numbered by element in the order of the structure's list, and are given only where an element's atoms differ by 0.05 e or more.", "A Bader charge is not an oxidation state: in a salt it's usually smaller, and in an alloy it also counts how the atoms share the space.", "Our own script averages the atoms' charges, and gives any maximum of the density on a bond between two like atoms of a non-metal or metalloid to those atoms.", "Electrons between the atoms, as in an electride, count as an atom's unless the density has a maximum there."], "structure": {"cell": {"a": 6.286, "b": 6.116, "c": 9.187, "beta": 102.75}, "sites": [["Mg", "4e", 0.1614, 0.0474, 0.2471], ["Pd", "4e", 0.4505, 0.7533, 0.6708], ["Ga", "4e", 0.0539, 0.712, 0.0198], ["Ga", "4e", 0.2987, 0.5529, 0.3813], ["Ga", "4e", 0.3686, 0.1461, 0.5602]], "relaxed_in": "r²SCAN", "starting_structure": "a calculated one from the Alexandria database"}, "values": {"mean_charges_e": {"Mg": 1.55, "Pd": -1.09, "Ga": -0.15}, "charges_of_unlike_sites_e": {"Ga1": -0.53, "Ga2": -0.01, "Ga3": 0.08}, "mean_basin_volumes_Å3": {"Mg": 6.8, "Pd": 21.5, "Ga": 19.3}}, "ground_state": {"method": "r²SCAN", "program": "our DFT code", "energy_above_hull_meV_per_atom": 78, "magnetic_order": "none"}, "run_times": {"this_property": ["Our DFT code, r²SCAN single point with Bader charges (20 atoms, 280 k-points): 29 s on 16 vCPUs (Intel Xeon)."]}}